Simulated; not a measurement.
{"material": "amorphous SiO₂/largely crystalline HfO₂ with an oxide layer of 50% Ta and 50% Y", "family": "dipole layers between amorphous silica and largely crystalline hafnia", "design": {"dopant": "Y", "codopant": "Ta", "share": 50}, "added_cations_1e14_per_cm2": {"Ta": 3.63, "Y": 3.63}, "method": "Learned potentials made this structure. NEP89 quenched the two films, and PET-MAD relaxed them, and then, with every mass set to 25 u, melted the middle of the stack at 5000 K, held it at 3200 K for 4.5 ps, cooled it to 1400 K in 9 ps and then to 100 K, and relaxed it. r²SCAN at 500 eV (PAW, Γ point, dipole correction) then relaxed it for up to 12 steps, towards 0.12 eV/Å. Atoms tagged 0 stayed where the potentials put them, and those tagged 2 moved as one body. The undoped stacks' and crystalline oxides' values were calculated beforehand in the DFT code, with the same PAW files. A threshold shift is the vacuum step of a blank, which is the same stack with a layer of HfO₂, less this stack's.", "check_against_measurements": "This method missed its check: for six elements, differences between mean shifts were 0.32 V off, where 0.25 was allowed and predicting no change gives 0.44. That supports a large change's direction, and not its size. The other quantities are unchecked. Measured with Y alone, in other stacks: −0.14 V for 0.1 nm of its oxide, and −0.22 V for 0.7 nm (Zheng et al., IEEE Transactions on Electron Devices, 2022).", "limits": "There is no silicon channel, gate metal or fixed charge, and the layer was put at the interface by hand. The potentials have no explicit long-range electrostatics. PET-MAD's energies favour large dipoles more than r²SCAN's do, so it probably exaggerates differences between layers. The slab's free faces can set its gap. The melt's height is fixed by an assumed volume for each oxide, which the added thickness mostly repeats.", "note": "This is one small glass. Its step scatters from glass to glass by 0.6 to 1.2 V, depending on the layer, so only the mean of many is a prediction. A state's shares are as the DFT code divides it among the atoms, and another division would give other shares.", "zero_of_the_shifts": "The blank only adds HfO₂ to HfO₂, which should shift nothing, yet its vacuum step lies 0.26 ± 0.05 V from that of the stack with no layer, for an unknown cause. So the zero of these shifts is unsure by about that much, and those from the blank were mostly more negative than the measured ones. This layer's mean shift is negative from the blank and positive from the stack with no layer, so the calculation doesn't show which way it moves a threshold.", "threshold_shift_of_all_cells_V": {"mean": -0.255, "standard_error": 0.076, "cells": 125, "mean_from_the_stack_with_no_layer": 0.014}, "r2SCAN": {"vacuum_step_hafnia_less_silica_eV": -0.424, "slab_gap_eV": 3.789, "highest_filled_state_shares": {"O": 0.95, "Si": 0.0, "Hf": 0.05, "Y": 0.0, "Ta": 0.0}, "lowest_empty_state_shares": {"O": 0.35, "Si": 0.0, "Hf": 0.13, "Y": 0.01, "Ta": 0.51}, "threshold_shift_V": -0.964, "largest_force_left_eV_per_angstrom": 0.331, "dopants": {"Ta": {"effective_coordination_number": 5.24, "oxygen_bond_angstrom": 1.953, "share_of_its_oxygens_on_Si": 0.14, "share_of_its_oxygens_on_Hf": 0.71}, "Y": {"effective_coordination_number": 5.09, "oxygen_bond_angstrom": 2.27, "share_of_its_oxygens_on_Si": 0.42, "share_of_its_oxygens_on_Hf": 0.42}}, "Si_O_Si_bridges": 44, "oxygens_on_one_Si": 8, "O_O_bonds": 0}, "structure_from_the_learned_potentials": {"cell_angstrom": [10.5, 10.5, 29.0], "elements": "O O O Si O O Si Si O O O O O O Si O O Si Si O O O Si O O Si Si Si Si O O O Si Si O O O O O O O O O Si O Si O O O O O O Si Si Si O Si O Si O Si O O Si O Si Si O O O O O O O Hf O O O Hf O O O Hf O O O O Hf Hf Hf O Hf Hf Hf O Hf Hf O Hf O Hf Hf O O O Hf Hf O O O O O Hf O O O Hf O O O Hf Hf O Hf O Hf Hf O O O O O O O O O Hf O O O O O O O Y O Ta Ta O O Y O O O O O O O O Ta O O O Ta O Y Y O", "tags": "001010111011001110000110000011110101011110001100110011000111111100001100212122211211121222112121112111212212211112122212222121111112221122221212111111111111111111111111", "positions_angstrom": [[1.993, 1.491, 8.666], [4.124, 2.274, 7.269], [2.254, 9.16, 12.351], [9.264, 4.665, 5.745], [8.438, 7.642, 12.59], [5.684, 2.677, 5.238], [4.814, 9.154, 9.107], [3.794, 4.445, 10.731], [8.805, 9.043, 10.05], [8.797, 4.752, 7.299], [7.323, 9.881, 12.075], [0.846, 5.75, 9.497], [2.145, 7.383, 7.729], [10.11, 0.345, 8.421], [6.076, 6.2, 9.582], [0.994, 1.038, 13.148], [3.471, 3.422, 9.568], [0.971, 0.713, 7.658], [4.201, 2.12, 5.663], [4.209, 0.537, 5.301], [8.827, 8.846, 5.754], [4.486, 3.617, 11.958], [8.679, 10.328, 9.005], [0.707, 1.694, 6.376], [6.186, 9.282, 5.734], [2.077, 8.446, 6.496], [9.853, 7.606, 6.064], [4.667, 9.713, 6.122], [4.827, 2.11, 12.587], [4.604, 9.346, 13.376], [8.692, 3.363, 9.576], [6.667, 4.954, 8.663], [0.854, 7.152, 8.694], [9.219, 3.265, 11.109], [7.365, 2.613, 7.368], [4.683, 5.654, 10.228], [4.688, 10.034, 7.71], [3.348, 9.13, 9.837], [0.35, 6.406, 12.128], [0.986, 8.224, 9.947], [3.66, 1.028, 12.266], [10.065, 7.369, 7.69], [2.804, 2.816, 5.09], [7.881, 3.848, 8.286], [5.62, 10.074, 10.139], [8.606, 8.967, 11.678], [1.689, 9.894, 7.101], [1.978, 3.761, 7.367], [0.184, 3.934, 11.205], [7.142, 6.414, 10.76], [3.549, 8.567, 5.821], [7.71, 10.076, 7.758], [3.295, 10.248, 13.247], [0.926, 5.356, 11.09], [2.926, 2.761, 8.236], [8.186, 3.61, 5.071], [1.425, 3.113, 5.982], [5.557, 7.672, 8.943], [0.143, 0.612, 11.903], [9.934, 9.66, 12.36], [6.691, 0.405, 10.964], [9.524, 1.72, 11.543], [6.148, 1.68, 11.759], [1.979, 9.291, 10.669], [9.304, 6.249, 5.328], [7.235, 2.443, 5.746], [7.643, 9.903, 6.147], [7.726, 0.898, 5.455], [7.819, 0.875, 9.9], [2.507, 5.074, 11.495], [0.268, 4.088, 5.411], [0.856, 7.983, 5.513], [8.386, 4.86, 23.876], [9.697, 8.466, 20.269], [1.842, 3.107, 23.5], [7.4, 1.252, 19.184], [8.384, 1.361, 23.872], [0.37, 10.108, 22.115], [9.757, 8.358, 22.401], [4.342, 1.433, 20.305], [7.376, 9.304, 18.478], [0.368, 3.11, 22.113], [7.339, 0.599, 17.239], [6.559, 4.083, 19.225], [9.616, 7.707, 15.239], [3.093, 10.115, 21.917], [6.602, 2.293, 16.524], [1.843, 10.108, 23.502], [1.843, 6.607, 23.496], [7.093, 6.608, 23.504], [2.403, 3.382, 14.687], [3.215, 2.979, 19.612], [4.509, 8.36, 22.398], [8.609, 3.238, 16.215], [3.137, 8.36, 23.868], [8.641, 10.121, 19.868], [5.486, 4.722, 17.648], [4.572, 10.196, 18.039], [7.089, 3.107, 23.501], [1.29, 1.564, 16.793], [0.008, 4.991, 18.6], [1.082, 2.043, 14.835], [0.694, 1.359, 23.928], [7.297, 4.855, 16.676], [3.137, 4.857, 23.866], [9.756, 1.358, 22.401], [3.482, 10.14, 19.74], [5.946, 8.362, 23.929], [5.619, 3.107, 22.11], [10.228, 10.173, 18.443], [9.688, 1.409, 20.258], [1.124, 6.407, 19.501], [8.068, 3.105, 19.862], [3.095, 6.61, 21.912], [9.382, 3.067, 18.205], [5.621, 6.61, 22.114], [4.504, 1.357, 22.401], [0.696, 4.861, 23.926], [1.289, 3.39, 18.951], [8.344, 10.108, 21.917], [7.092, 10.108, 23.5], [9.755, 4.859, 22.401], [8.387, 8.358, 23.874], [5.683, 8.457, 17.727], [0.696, 8.356, 23.927], [3.237, 6.688, 19.691], [0.4, 8.17, 18.589], [1.455, 7.874, 16.743], [3.924, 4.809, 20.179], [2.795, 5.775, 17.828], [8.148, 4.083, 12.025], [8.343, 6.608, 21.918], [0.371, 6.608, 22.107], [5.944, 4.858, 23.925], [9.428, 4.669, 20.208], [5.122, 6.637, 18.415], [4.508, 4.858, 22.396], [5.943, 1.358, 23.927], [3.09, 3.104, 21.913], [3.135, 1.36, 23.876], [2.231, 8.628, 19.239], [8.341, 3.112, 21.916], [1.968, 1.045, 19.341], [5.623, 10.109, 22.108], [4.443, 1.396, 16.098], [2.88, 0.328, 14.723], [0.359, 1.552, 18.394], [2.95, 6.82, 16.271], [9.9, 4.875, 16.555], [2.359, 6.463, 14.483], [0.622, 7.735, 13.717], [4.464, 5.357, 15.888], [4.344, 8.094, 16.12], [4.981, 2.459, 14.142], [9.082, 1.202, 16.673], [4.476, 8.371, 20.244], [9.799, 2.861, 14.709], [7.018, 7.5, 16.386], [9.46, 6.837, 17.953], [8.642, 6.444, 16.191], [1.127, 0.184, 10.68], [5.899, 6.151, 13.29], [8.354, 5.619, 14.35], [7.602, 5.843, 12.633], [4.187, 3.046, 17.822], [5.967, 8.321, 14.509], [3.858, 4.728, 13.974], [6.157, 10.046, 15.976]]}, "structure_after_r2SCAN": {"cell_angstrom": [10.5, 10.5, 29.0], "elements": "O O O Si O O Si Si O O O O O O Si O O Si Si O O O Si O O Si Si Si Si O O O Si Si O O O O O O O O O Si O Si O O O O O O Si Si Si O Si O Si O Si O O Si O Si Si O O O O O O O Hf O O O Hf O O O Hf O O O O Hf Hf Hf O Hf Hf Hf O Hf Hf O Hf O Hf Hf O O O Hf Hf O O O O O Hf O O O Hf O O O Hf Hf O Hf O Hf Hf O O O O O O O O O Hf O O O O O O O Y O Ta Ta O O Y O O O O O O O O Ta O O O Ta O Y Y O", "tags": "001010111011001110000110000011110101011110001100110011000111111100001100212122211211121222112121112111212212211112122212222121111112221122221212111111111111111111111111", "positions_angstrom": [[1.993, 1.491, 8.666], [4.124, 2.274, 7.269], [2.398, 9.162, 12.27], [9.264, 4.665, 5.745], [8.153, 7.803, 12.566], [5.684, 2.677, 5.238], [4.888, 9.13, 9.084], [3.785, 4.53, 10.67], [8.768, 9.05, 10.043], [8.797, 4.752, 7.299], [7.464, 10.138, 12.087], [0.807, 5.792, 9.535], [2.145, 7.383, 7.729], [10.11, 0.345, 8.421], [6.137, 6.195, 9.539], [1.008, 0.971, 13.189], [3.464, 3.474, 9.535], [0.971, 0.713, 7.658], [4.201, 2.12, 5.663], [4.209, 0.537, 5.301], [8.827, 8.846, 5.754], [4.44, 3.664, 11.874], [8.694, 10.323, 8.989], [0.707, 1.694, 6.376], [6.186, 9.282, 5.734], [2.077, 8.446, 6.496], [9.853, 7.606, 6.064], [4.667, 9.713, 6.122], [4.898, 2.168, 12.408], [4.87, 9.347, 12.959], [8.745, 3.408, 9.562], [6.647, 4.921, 8.618], [0.854, 7.152, 8.694], [9.304, 3.29, 11.087], [7.365, 2.613, 7.368], [4.729, 5.703, 10.186], [4.688, 10.034, 7.71], [3.427, 9.11, 9.808], [0.411, 6.548, 12.19], [1.015, 8.277, 9.891], [3.739, 1.065, 12.132], [10.065, 7.369, 7.69], [2.804, 2.816, 5.09], [7.881, 3.848, 8.286], [5.769, 10.006, 10.093], [8.632, 9.05, 11.677], [1.689, 9.894, 7.101], [1.978, 3.761, 7.367], [0.233, 4.02, 11.235], [7.271, 6.368, 10.653], [3.549, 8.567, 5.821], [7.71, 10.076, 7.758], [3.54, 10.212, 13.062], [0.936, 5.469, 11.148], [2.926, 2.761, 8.236], [8.186, 3.61, 5.071], [1.425, 3.113, 5.982], [5.629, 7.659, 8.874], [0.226, 0.604, 11.877], [10.013, 9.652, 12.276], [6.757, 0.483, 10.865], [9.656, 1.746, 11.481], [6.145, 1.83, 11.441], [2.05, 9.294, 10.618], [9.304, 6.249, 5.328], [7.235, 2.443, 5.746], [7.643, 9.903, 6.147], [7.726, 0.898, 5.455], [7.898, 0.94, 9.828], [2.535, 5.199, 11.451], [0.268, 4.088, 5.411], [0.856, 7.983, 5.513], [8.815, 5.267, 23.503], [10.119, 8.986, 19.87], [2.271, 3.514, 23.127], [7.833, 1.762, 18.81], [8.813, 1.768, 23.499], [0.799, 10.516, 21.742], [10.186, 8.765, 22.028], [4.773, 1.812, 19.948], [7.566, 9.831, 18.111], [0.797, 3.517, 21.74], [7.458, 1.219, 16.844], [6.908, 4.503, 19.031], [9.756, 8.075, 14.848], [3.522, 10.522, 21.544], [6.763, 3.035, 16.392], [2.272, 10.516, 23.129], [2.272, 7.014, 23.123], [7.522, 7.015, 23.131], [2.888, 3.171, 14.677], [3.575, 3.36, 19.36], [4.938, 8.767, 22.026], [8.942, 3.805, 15.775], [3.566, 8.767, 23.495], [8.911, 10.546, 19.441], [5.889, 4.782, 17.343], [4.832, 10.639, 17.641], [7.518, 3.515, 23.128], [1.594, 1.719, 16.584], [0.595, 5.467, 18.164], [1.214, 2.205, 14.68], [1.123, 1.766, 23.555], [7.72, 5.367, 16.619], [3.566, 5.265, 23.494], [10.185, 1.766, 22.028], [3.871, 10.539, 19.399], [6.374, 8.769, 23.556], [6.048, 3.514, 21.738], [10.438, 10.668, 17.99], [10.078, 1.821, 19.908], [1.425, 7.003, 19.231], [8.539, 3.602, 19.481], [3.524, 7.017, 21.54], [9.812, 3.396, 17.733], [6.05, 7.017, 21.741], [4.933, 1.765, 22.028], [1.125, 5.268, 23.553], [1.671, 3.768, 18.673], [8.773, 10.516, 21.544], [7.521, 10.516, 23.128], [10.184, 5.266, 22.028], [8.816, 8.766, 23.501], [5.885, 8.855, 17.402], [1.125, 8.763, 23.554], [3.513, 7.079, 19.352], [0.769, 8.691, 18.193], [1.805, 8.158, 16.209], [4.282, 5.221, 19.804], [2.714, 5.976, 17.511], [8.217, 4.044, 12.026], [8.772, 7.016, 21.545], [0.8, 7.015, 21.734], [6.374, 5.265, 23.552], [9.935, 5.077, 19.786], [5.047, 7.016, 17.872], [4.937, 5.265, 22.024], [6.372, 1.765, 23.554], [3.519, 3.511, 21.54], [3.564, 1.767, 23.503], [2.663, 9.072, 18.692], [8.77, 3.519, 21.544], [2.323, 1.429, 19.201], [6.052, 10.517, 21.735], [4.331, 1.667, 15.782], [3.155, 0.203, 14.545], [0.765, 1.992, 18.248], [3.411, 7.049, 16.078], [10.305, 5.384, 16.255], [2.794, 6.558, 14.332], [1.075, 7.9, 13.808], [4.765, 5.516, 15.741], [4.716, 8.434, 15.744], [5.282, 2.472, 13.924], [9.028, 1.72, 15.866], [4.871, 8.764, 19.835], [10.313, 3.48, 14.39], [7.296, 7.976, 16.131], [9.845, 7.35, 17.624], [8.907, 6.9, 15.995], [1.237, 0.204, 10.672], [6.006, 5.833, 13.112], [8.533, 5.709, 14.281], [7.708, 5.835, 12.553], [4.416, 3.313, 17.56], [6.483, 8.946, 14.195], [4.088, 4.794, 13.871], [6.36, 10.622, 15.555]]}, "run_times": ["melt and quench of 2 cells with the learned potential PET-MAD, 64 runs (168 atoms): 2,266 to 6,217 s each on 4 vCPUs (AMD EPYC, Intel Xeon).", "r²SCAN relaxation, 128 runs (168 atoms): 132 to 744 s each on 16 vCPUs (AMD EPYC, Intel Xeon).", "HSE06 single point, 4 runs (168 atoms): 416 to 631 s each on 16 vCPUs (AMD EPYC)."]}